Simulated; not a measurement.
{"series": "Ions by the loss of Cl from HfCl(NMe2)ₙ, in the gas", "what_changes": "the number of NMe2 ligands, n", "about": "These values are gathered from the members' own records, and the series may have further members that aren't given here. A pair of members is compared in the methods that have both. The methods disagree on it if two put it in opposite orders, each by more than any stated margin, and it's otherwise too close to tell if one is within that margin. Signs are counted likewise. A percentage is null where the mean size is within the margin. Agreement between methods doesn't show that they're right.", "quantities": [{"quantity": "the threshold at 0 K of dissociative attachment, with the electron on what is lost, in eV", "methods_and_checks": ["A threshold is the least energy that an electron has to bring for the parts at rest, with no barrier or resonance calculated, and a negative one means that the step gives out energy. Single points in PySCF, in a triple-zeta basis with diffuse functions (quadruple zeta for CCSD(T)), on ωB97X-D3(BJ) structures, with a shared spin–orbit shift and, unless the value is vertical, zero-point energy. A member may never have been made. Each ion has the lowest form that any start reached. Other isomers weren't searched for, and may lie lower. Thresholds of attachment aren't checked against measurements."], "members": [{"member": "e⁻ + HfCl → Hf + Cl⁻", "note": "In the reference determinant of B2GP-PLYP-D3(BJ), HfCl is a mixture of spins (⟨S²⟩ is 0.90, against 0.75 for a pure doublet), which makes B2GP-PLYP-D3(BJ) less sure. One determinant may give only part of the spin–orbit lowering of the free Hf, so thresholds that produce it may be too high.", "ωB97M-V": 1.49, "PBE0-D3(BJ)": 1.52, "r²SCAN-D4": 1.54, "B2GP-PLYP-D3(BJ)": 1.57, "CCSD(T)": 1.59}, {"member": "e⁻ + HfCl(NMe2) → Hf(NMe2) + Cl⁻", "ωB97M-V": 1.65, "PBE0-D3(BJ)": 1.65, "r²SCAN-D4": 1.77, "B2GP-PLYP-D3(BJ)": 1.78, "CCSD(T)": 1.75}, {"member": "e⁻ + HfCl(NMe2)2 → Hf(NMe2)2 + Cl⁻", "ωB97M-V": 1.55, "PBE0-D3(BJ)": 1.79, "r²SCAN-D4": 2.03, "B2GP-PLYP-D3(BJ)": 1.71}, {"member": "e⁻ + HfCl(NMe2)3 → Hf(NMe2)3 + Cl⁻", "ωB97M-V": 2.15, "PBE0-D3(BJ)": 2.08, "r²SCAN-D4": 2.07, "B2GP-PLYP-D3(BJ)": 2.21}], "agreement": {"margin": 0.05, "all methods": {"on_each_member's_sign": {"agree": 4, "disagree": 0}, "on_each_pair's_order": {"agree": 4, "disagree": 1, "too_close_to_tell": 1}}, "PBE0-D3(BJ) against ωB97M-V": {"on_each_member's_sign": {"agree": 4, "disagree": 0}, "on_each_pair's_order": {"agree": 5, "disagree": 1}, "mean_difference": 0.05, "mean_absolute_difference_as_percent_of_the_mean_size": 5.0, "mean_absolute_difference_in_changes_between_members_as_percent_of_their_mean_size": 46.2}, "r²SCAN-D4 against ωB97M-V": {"on_each_member's_sign": {"agree": 4, "disagree": 0}, "on_each_pair's_order": {"agree": 4, "disagree": 1, "too_close_to_tell": 1}, "mean_difference": 0.142, "mean_absolute_difference_as_percent_of_the_mean_size": 10.7, "mean_absolute_difference_in_changes_between_members_as_percent_of_their_mean_size": 84.1}, "B2GP-PLYP-D3(BJ) against ωB97M-V": {"on_each_member's_sign": {"agree": 4, "disagree": 0}, "on_each_pair's_order": {"agree": 6, "disagree": 0}, "mean_difference": 0.108, "mean_absolute_difference_as_percent_of_the_mean_size": 6.3, "mean_absolute_difference_in_changes_between_members_as_percent_of_their_mean_size": 16.8}, "CCSD(T) against ωB97M-V": {"on_each_member's_sign": {"agree": 2, "disagree": 0}, "on_each_pair's_order": {"agree": 1, "disagree": 0}, "mean_difference": 0.1, "mean_absolute_difference_as_percent_of_the_mean_size": 6.4, "mean_absolute_difference_in_changes_between_members_as_percent_of_their_mean_size": 0.0}}}, {"quantity": "the threshold at 0 K of dissociative ionisation, in eV", "methods_and_checks": ["A threshold is the least energy that an electron has to bring for the parts at rest, with no barrier or resonance calculated, and a negative one means that the step gives out energy. Single points in PySCF, in a triple-zeta basis with diffuse functions (quadruple zeta for CCSD(T)), on ωB97X-D3(BJ) structures, with a shared spin–orbit shift and, unless the value is vertical, zero-point energy. A member may never have been made. Each ion has the lowest form that any start reached. Other isomers weren't searched for, and may lie lower. The check that follows covers only the members that are marked as within it. On 16 measured thresholds of dissociative ionisation (of halomethanes, three hydrides and three carbonyls), ωB97M-V is off by a mean of 0.25 eV (2.1%), which passes the limit of 3% that was set beforehand, as do its trends."], "members": [{"member": "e⁻ + HfCl → Hf⁺ + Cl + 2 e⁻", "note": "The spin–orbit shift, which is only rough for a transition metal's ions, is 0.19 eV for this value. In the reference determinant of B2GP-PLYP-D3(BJ), HfCl is a mixture of spins (⟨S²⟩ is 0.90, against 0.75 for a pure doublet), which makes B2GP-PLYP-D3(BJ) less sure. Its own record has more doubts.", "ωB97M-V": 11.53, "PBE0-D3(BJ)": 11.62, "r²SCAN-D4": 11.66, "B2GP-PLYP-D3(BJ)": 11.58, "CCSD(T)": 11.55}, {"member": "e⁻ + HfCl(NMe2) → Hf(NMe2)⁺ + Cl + 2 e⁻", "note": "In the reference determinant of CCSD(T), Hf(NMe2)⁺ is a mixture of spins (⟨S²⟩ is 0.42, against 0.00 for a pure singlet), which makes CCSD(T) less sure.", "ωB97M-V": 11.13, "PBE0-D3(BJ)": 11.07, "r²SCAN-D4": 11.22, "B2GP-PLYP-D3(BJ)": 11.1, "CCSD(T)": 11.2}, {"member": "e⁻ + HfCl(NMe2)2 → Hf(NMe2)2⁺ + Cl + 2 e⁻", "ωB97M-V": 11.01, "PBE0-D3(BJ)": 10.92, "r²SCAN-D4": 11.04, "B2GP-PLYP-D3(BJ)": 10.93}, {"member": "e⁻ + HfCl(NMe2)3 → Hf(NMe2)3⁺ + Cl + 2 e⁻", "ωB97M-V": 10.97, "PBE0-D3(BJ)": 10.84, "r²SCAN-D4": 10.89, "B2GP-PLYP-D3(BJ)": 10.89}], "agreement": {"margin": 0.05, "all methods": {"on_each_member's_sign": {"agree": 4, "disagree": 0}, "on_each_pair's_order": {"agree": 5, "disagree": 0, "too_close_to_tell": 1}}, "PBE0-D3(BJ) against ωB97M-V": {"on_each_member's_sign": {"agree": 4, "disagree": 0}, "on_each_pair's_order": {"agree": 5, "disagree": 0, "too_close_to_tell": 1}, "mean_difference": -0.0475, "mean_absolute_difference_as_percent_of_the_mean_size": 0.8, "mean_absolute_difference_in_changes_between_members_as_percent_of_their_mean_size": 38.3}, "r²SCAN-D4 against ωB97M-V": {"on_each_member's_sign": {"agree": 4, "disagree": 0}, "on_each_pair's_order": {"agree": 5, "disagree": 0, "too_close_to_tell": 1}, "mean_difference": 0.0425, "mean_absolute_difference_as_percent_of_the_mean_size": 0.7, "mean_absolute_difference_in_changes_between_members_as_percent_of_their_mean_size": 38.3}, "B2GP-PLYP-D3(BJ) against ωB97M-V": {"on_each_member's_sign": {"agree": 4, "disagree": 0}, "on_each_pair's_order": {"agree": 5, "disagree": 0, "too_close_to_tell": 1}, "mean_difference": -0.035, "mean_absolute_difference_as_percent_of_the_mean_size": 0.5, "mean_absolute_difference_in_changes_between_members_as_percent_of_their_mean_size": 24.4}, "CCSD(T) against ωB97M-V": {"on_each_member's_sign": {"agree": 2, "disagree": 0}, "on_each_pair's_order": {"agree": 1, "disagree": 0}, "mean_difference": 0.045, "mean_absolute_difference_as_percent_of_the_mean_size": 0.4, "mean_absolute_difference_in_changes_between_members_as_percent_of_their_mean_size": 12.5}}}, {"quantity": "the threshold at 0 K of dissociative attachment, with the electron on what remains, in eV", "methods_and_checks": ["A threshold is the least energy that an electron has to bring for the parts at rest, with no barrier or resonance calculated, and a negative one means that the step gives out energy. Single points in PySCF, in a triple-zeta basis with diffuse functions (quadruple zeta for CCSD(T)), on ωB97X-D3(BJ) structures, with a shared spin–orbit shift and, unless the value is vertical, zero-point energy. A member may never have been made. Each ion has the lowest form that any start reached. Other isomers weren't searched for, and may lie lower. Thresholds of attachment aren't checked against measurements."], "members": [{"member": "e⁻ + HfCl(NMe2)2 → Hf(NMe2)2⁻ + Cl", "ωB97M-V": 5.23, "PBE0-D3(BJ)": 5.22, "r²SCAN-D4": 5.36, "B2GP-PLYP-D3(BJ)": 5.27}, {"member": "e⁻ + HfCl(NMe2)3 → Hf(NMe2)3⁻ + Cl", "ωB97M-V": 5.62, "PBE0-D3(BJ)": 5.5, "r²SCAN-D4": 5.56, "B2GP-PLYP-D3(BJ)": 5.51}], "agreement": {"margin": 0.05, "all methods": {"on_each_member's_sign": {"agree": 2, "disagree": 0}, "on_each_pair's_order": {"agree": 1, "disagree": 0}}, "PBE0-D3(BJ) against ωB97M-V": {"on_each_member's_sign": {"agree": 2, "disagree": 0}, "on_each_pair's_order": {"agree": 1, "disagree": 0}, "mean_difference": -0.065, "mean_absolute_difference_as_percent_of_the_mean_size": 1.2, "mean_absolute_difference_in_changes_between_members_as_percent_of_their_mean_size": 28.2}, "r²SCAN-D4 against ωB97M-V": {"on_each_member's_sign": {"agree": 2, "disagree": 0}, "on_each_pair's_order": {"agree": 1, "disagree": 0}, "mean_difference": 0.035, "mean_absolute_difference_as_percent_of_the_mean_size": 1.8, "mean_absolute_difference_in_changes_between_members_as_percent_of_their_mean_size": 48.7}, "B2GP-PLYP-D3(BJ) against ωB97M-V": {"on_each_member's_sign": {"agree": 2, "disagree": 0}, "on_each_pair's_order": {"agree": 1, "disagree": 0}, "mean_difference": -0.035, "mean_absolute_difference_as_percent_of_the_mean_size": 1.4, "mean_absolute_difference_in_changes_between_members_as_percent_of_their_mean_size": 38.5}}}]}